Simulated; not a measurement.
{"formula": "NaGaO2", "space_group": "Pna2_1", "property": "Pockels effect", "method": {"name": "r²SCAN perturbation theory for χ⁽²⁾, the Raman tensors, the Born charges and the vibrations at Γ, in a clamped cell at 0 K and at low optical frequency", "program": "The DFT code, with our own scripts for combining those by Veithen, Gonze and Ghosez's formula", "known_error": "In our tests on ten bulk crystals with gaps over 1.5 eV in r²SCAN, a main entry was typically 16% from the measured one and 0.6 to 1.3 times it, but three or four times off against films of AlN and GaN, and other entries were rougher."}, "notes": ["r is in Voigt's notation, with x, y and z along a, b and c. Symmetry gives the entries that aren't listed, and all change sign in the inverted crystal.", "Each largest value is over all polarisations of the light and directions of the field. The field's sense, which isn't given, is the one that makes r positive, and its parts' signs follow that.", "A field E changes the refractive index n by −n³rE/2.", "The remaining notes are on the crystal's structure and ground state.", "The gap in r²SCAN is typically 20 to 30% too narrow, by our tests."], "values": {"largest_r_pm_per_V": 0.86, "largest_n3r_pm_per_V": 4.23, "largest_n3r_over_the_permittivity_along_the_field_pm_per_V": 0.63, "of_the_largest_r": {"light_polarised": "along c", "field": "along c", "electrons_part_pm_per_V": 0.09, "ions_part_pm_per_V": 0.77, "clamped_permittivity_along_the_field": 6.75, "vibrations_that_give_most": [{"frequency_cm-1": 440, "part_pm_per_V": 0.45, "kinetic_energy": "98% on O"}, {"frequency_cm-1": 469, "part_pm_per_V": 0.39, "kinetic_energy": "69% on O and 30% on Ga"}, {"frequency_cm-1": 196, "part_pm_per_V": 0.32, "kinetic_energy": "75% on Na and 18% on Ga"}]}, "r_pm_per_V": {"r33": 0.86, "r23": -0.31, "r42": -0.29, "r51": -0.2, "r13": -0.06}, "electrons_parts_pm_per_V": {"r33": 0.09, "r23": 0.05, "r42": 0.05, "r51": 0.09, "r13": 0.09}, "ions_parts_pm_per_V": {"r33": 0.77, "r23": -0.35, "r42": -0.34, "r51": -0.29, "r13": -0.15}, "refractive_indices_for_light_polarised": {"along a": 1.713, "along b": 1.691, "along c": 1.703}}, "structure": {"cell": {"a": 5.516, "b": 7.189, "c": 5.284}, "sites": [["Na", "4a", 0.0673, 0.1225, 0], ["Ga", "4a", 0.0639, 0.6262, 0.0159], ["O", "4a", 0.0398, 0.5888, 0.3617], ["O", "4a", 0.1124, 0.1632, 0.4353]], "relaxed_in": "r²SCAN", "starting_structure": "a measured one from the Crystallography Open Database"}, "ground_state": {"method": "r²SCAN", "program": "dft", "energy_above_hull_meV_per_atom": 0, "magnetic_order": "none"}, "notes_on_the_results": {"notes": ["The electrons' response keeps r²SCAN's own gap, which is about 3.6 eV on its k-mesh, though a mesh can miss the band edges. The cell is clamped, as above its acoustic resonances, so the part that a piezoelectric strain adds is left out.", "The product n³r is largest for about the same light and field as r.", "The ratio of n³r to the clamped permittivity along the field is largest for about the same light and field as r."]}, "run_times": {"this_property": ["r²SCAN DFPT Raman tensors and χ⁽²⁾ with their ground state (16 atoms, 3×3×3 k-mesh, 100-point k-mesh for the density and further k-points of its own for the field's response): 84 s on 16 vCPUs (Intel Xeon).", "r²SCAN DFPT Γ-point phonons, permittivity and Born charges with their ground state (16 atoms, 48 k-points, further k-points of its own for the field's response): 1.7 min on 4 vCPUs (Intel Xeon 6975P-C).", "Together these used 29 vCPU-minutes."]}}